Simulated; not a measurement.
{"formula": "ZrFe4Si2", "space_group": "Pnnm", "property": "Raman spectrum", "method": {"name": "harmonic modes at Γ, from force constants by displacements in r²SCAN", "program": "The DFT code, with our own scripts for the modes and their symmetries", "known_error": "In our tests on 8 metals, half of 23 measured Raman lines were met within 2.1%, but three were 13 to 15% off."}, "notes": ["Only a few kinds of bond are examined in naming a mode's motion, so it may also stretch others.", "The lines' areas aren't calculated.", "Scattering by magnons is left out.", "The k-points can move a metal's low modes far: in our tests a denser mesh raised one by half in one metal, and made a large imaginary one real in another.", "The remaining notes are on the crystal's structure and ground state.", "r²SCAN puts the magnetic metals Cr, Fe and Co too low in energy beside many of their compounds, so one that has been made can seem unstable, most of all where that element is among its competing phases.", "r²SCAN can give a metal moments that are too large, or that the real one lacks, and can choose the wrong order."], "caution": "Some of these results are doubtful; see the notes after them.", "structure": {"cell": {"a": 6.433, "b": 7.384, "c": 3.958}, "sites": [["Zr", "2a", 0, 0, 0], ["Fe", "4g", 0.1445, 0.3772, 0], ["Fe", "4g", 0.431, 0.1512, 0], ["Si", "4g", 0.2564, 0.6875, 0]], "relaxed_in": "r²SCAN", "starting_structure": "a calculated one from the Materials Project"}, "values": {"lines_allowed_by_symmetry": 18, "strongest_line_cm-1": null, "strongest_line_percent_of_area": null, "strongest_line_efficiency_1e-9_per_cm_per_sr": null, "total_efficiency_1e-9_per_cm_per_sr": null, "lines": [{"frequency_cm-1": 130, "symmetry": "Ag", "kinetic_energy_and_motion": "Fe 81%, Si 19%"}, {"frequency_cm-1": 131, "symmetry": "B2g", "kinetic_energy_and_motion": "Fe 82%, Si 18%"}, {"frequency_cm-1": 181, "symmetry": "Ag", "kinetic_energy_and_motion": "Fe 79%, Si 21%"}, {"frequency_cm-1": 182, "symmetry": "B1g", "kinetic_energy_and_motion": "Fe 89%"}, {"frequency_cm-1": 208, "symmetry": "B3g", "kinetic_energy_and_motion": "Fe 88%"}, {"frequency_cm-1": 214, "symmetry": "Ag", "kinetic_energy_and_motion": "Fe 94%"}, {"frequency_cm-1": 217, "symmetry": "B1g", "kinetic_energy_and_motion": "Fe 93%"}, {"frequency_cm-1": 221, "symmetry": "B3g", "kinetic_energy_and_motion": "Fe 83%, Si 17%"}, {"frequency_cm-1": 247, "symmetry": "B1g", "kinetic_energy_and_motion": "Fe 99%"}, {"frequency_cm-1": 275, "symmetry": "Ag", "kinetic_energy_and_motion": "Fe 76%, Si 24%"}, {"frequency_cm-1": 276, "symmetry": "B1g", "kinetic_energy_and_motion": "Fe 99%"}, {"frequency_cm-1": 279, "symmetry": "B2g", "kinetic_energy_and_motion": "Fe 93%"}, {"frequency_cm-1": 307, "symmetry": "B1g", "kinetic_energy_and_motion": "Si 89%"}, {"frequency_cm-1": 313, "symmetry": "Ag", "kinetic_energy_and_motion": "Si 54%, Fe 46%"}, {"frequency_cm-1": 368, "symmetry": "B1g", "kinetic_energy_and_motion": "Si 90%; stretches Fe–Si"}, {"frequency_cm-1": 401, "symmetry": "B2g", "kinetic_energy_and_motion": "Si 75%, Fe 25%; stretches Fe–Si"}, {"frequency_cm-1": 404, "symmetry": "Ag", "kinetic_energy_and_motion": "Si 76%, Fe 24%; stretches Fe–Si"}, {"frequency_cm-1": 409, "symmetry": "B3g", "kinetic_energy_and_motion": "Si 71%, Fe 29%; stretches Fe–Si"}], "optical_modes_by_where_symmetry_allows_them": {"Raman": "6Ag + 6B1g + 3B2g + 3B3g", "infrared": "3B1u + 7B2u + 7B3u", "neither Raman nor infrared": "4Au"}}, "ground_state": {"method": "r²SCAN", "program": "dft", "energy_above_hull_meV_per_atom": 19, "magnetic_order": "ferromagnetic"}, "notes_on_the_results": {"notes": ["In r²SCAN the crystal has no gap, so any laser would be in resonance.", "A separate calculation of its harmonic spectrum, by frozen waves, found no imaginary mode at its own wavevectors.", "The remaining notes are on the crystal's structure and ground state.", "The crystal's relaxation began in space group P4_2/mnm with 14 atoms in the primitive cell, and didn't keep that symmetry."]}, "run_times": {"this_property": ["r²SCAN finite-difference Γ-point phonons with their ground state (14 atoms, 480 k-points, spin-polarised): 18 min on 16 vCPUs (AMD EPYC)."]}}